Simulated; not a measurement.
{"formula": "Ge3Te2Se", "space_group": "C2/m", "property": "band gap under pressure", "method": {"name": "r²SCAN+rVV10, from cells of slightly less and more volume with the shape and atoms relaxed, at 0 K", "program": "dft", "known_error": "In our tests of r²SCAN on nine mostly stiff crystals without moments, the gap's dE/d ln V was on average 1.0 eV from the measured one and its dE/dP 7 meV per GPa, though a soft crystal's error per GPa can be many times that."}, "notes": ["The remaining notes are on the crystal's structure and ground state.", "The ground state's two gaps alone don't show whether spin–orbit coupling has inverted the bands.", "With spin–orbit coupling a gap in r²SCAN+rVV10 is usually too narrow, unless the bands are inverted, so it needn't be nearer the real one than the gap without."], "caution": "Some of these results are doubtful; see the notes after them.", "values": {"gap_slope_with_pressure_meV_per_GPa": -75.0, "gap_slope_with_log_volume_eV": 4.36, "least_direct_gap_slope_with_log_volume_eV": 4.34, "hydrostatic_bulk_modulus_GPa": 58.1}, "structure": {"cell": {"a": 7.139, "b": 12.375, "c": 7.133, "beta": 109.54}, "sites": [["Ge", "4i", 0.2383, 0, 0.7408], ["Ge", "8j", 0.2489, 0.1714, 0.2613], ["Te", "2a", 0, 0, 0], ["Te", "2d", 0, 0.5, 0.5], ["Te", "4g", 0, 0.3373, 0], ["Se", "4h", 0, 0.1682, 0.5]], "relaxed_in": "r²SCAN+rVV10", "starting_structure": "a calculated one from the Alexandria database"}, "ground_state": {"method": "r²SCAN+rVV10", "program": "dft", "energy_above_hull_meV_per_atom": 73, "band_gap_eV": 0.18, "band_gap_with_spin_orbit_eV": 0.06, "magnetic_order": "none"}, "notes_on_the_results": {"notes": ["With 1% less and more volume (steps of 0.01 in ln V), and the shape and atoms relaxed, the pressure changes by +0.59 and −0.57 GPa, which is a bulk modulus of 58.1 GPa. Each 1% of volume changes a by 0.32%, b by 0.35% and c by 0.33%, and the angles too.", "The r²SCAN+rVV10 gap changes by −44 meV when squeezed and by +43 meV when stretched, so dE/d ln V is 4.36 eV and dE/dP is −75.0 meV per GPa.", "The gap stays direct, so the least direct gap has nearly the same slope.", "Its elastic constants didn't settle whether the structure is mechanically stable, and these results are for it with its symmetry kept.", "Spin–orbit coupling more than halves the gap in r²SCAN+rVV10, so these values, which leave it out, may be far off.", "The remaining notes are on the crystal's structure and ground state.", "Another structure of this formula, one from OQMD in space group P3m1, lies 28 meV per atom below the crystal.", "In r²SCAN+rVV10, a gap as narrow as this crystal's is often half the real one, or less."]}, "run_times": {"this_property": ["r²SCAN+rVV10 relaxation in a fixed cell, 7 runs (12 atoms, 135 k-points): from 10 s (1 step) to 22 s (5 steps) on 16 vCPUs, summing to 2.1 min.", "r²SCAN+rVV10 single point with band energies, 3 runs (12 atoms, 100 k-points, bands at 150 k-points): 18 to 26 s each on 16 vCPUs (AMD EPYC), summing to 63 s.", "Together these used 50 vCPU-minutes."]}}